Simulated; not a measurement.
{"formula": "MoMn4Al", "space_group": "F-43m", "property": "Bader charges", "method": {"name": "r²SCAN, with Bader's analysis of the density", "program": "our DFT code", "known_error": "In our tests on over 100 crystals, our DFT code's and VASP's mean charges of an element differed by 0.01 e in the median, and by about 0.3 e at most, in perchlorates, where our DFT code's match a calculation with all the electrons."}, "notes": ["A Bader charge is not an oxidation state: in a salt it's usually smaller, and in an alloy it also counts how the atoms share the space.", "Our own script averages the atoms' charges, and gives any maximum of the density on a bond between two like atoms of a non-metal or metalloid to those atoms.", "Electrons between the atoms, as in an electride, count as an atom's unless the density has a maximum there.", "The remaining notes are on the crystal's structure and ground state.", "r²SCAN can give a metal moments that are too large, or that the real one lacks, and can choose the wrong order."], "caution": "The crystal's structure or ground state is in some doubt; see the notes after the results.", "structure": {"cell": {"a": 6.842}, "sites": [["Mo", "4a", 0, 0, 0], ["Mn", "16e", 0.6243, 0.6243, 0.6243], ["Al", "4c", 0.25, 0.25, 0.25]], "relaxed_in": "r²SCAN", "starting_structure": "a calculated one from the Alexandria database"}, "values": {"mean_charges_e": {"Mo": -0.07, "Mn": -0.24, "Al": 1.03}, "mean_basin_volumes_Å3": {"Mo": 17.8, "Mn": 13.0, "Al": 10.4}}, "ground_state": {"method": "r²SCAN", "program": "our DFT code", "energy_above_hull_meV_per_atom": 185, "magnetic_order": "antiferromagnetic"}, "notes_on_the_results": {"notes": ["The remaining notes are on the crystal's structure and ground state.", "In its magnetic order, a distortion strains the crystal by up to 1.6% and shifts atoms by up to 0.05 Å, which is averaged out in the structure that is given."]}, "run_times": {"this_property": ["Our DFT code, r²SCAN single point with Bader charges (12 atoms, 864 k-points, spin-polarised): 78 s on 16 vCPUs (AMD EPYC)."]}}